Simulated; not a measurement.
{"formula": "SnIr2Te6", "space_group": "C2/m", "property": "electric field gradients and quadrupole couplings", "method": {"name": "r²SCAN+rVV10", "program": "dft", "known_error": "These runs use's own PAW data, which differ from the ground state's."}, "notes": ["The gradients are for atoms at rest. Vzz is the tensor's principal value of largest size. A coupling is the size of eQVzz/h, for the isotope's tabulated quadrupole moment Q (Stone, IAEA, INDC(NDS)-0833, 2021). A site's number counts its element's sites in the structure's order.", "Spin–orbit coupling is left out, which can move the gradients at and beside Sn, Ir and Te. In our tests it moved some heavy elements' by next to nothing, and Bi's in Bi₂Se₃ by over half."], "caution": "Some of these results are doubtful; see the notes after them.", "structure": {"cell": {"a": 21.077, "b": 4.078, "c": 5.719, "beta": 93.3}, "sites": [["Sn", "2a", 0, 0, 0], ["Ir", "4i", 0.3338, 0, 0.5345], ["Te", "4i", 0.1323, 0, 0.1875], ["Te", "4i", 0.2182, 0, 0.7114], ["Te", "4i", 0.4451, 0, 0.3333]], "relaxed_in": "r²SCAN+rVV10", "starting_structure": "a calculated one from the Open Quantum Materials Database"}, "values": {"sites": {"Sn": {"Vzz_1e21_V_per_m2": -11.2, "asymmetry": 0.35}, "Ir": {"Vzz_1e21_V_per_m2": -11.7, "asymmetry": 0.85, "Vzz_axis": "along b", "isotope": "191Ir", "quadrupole_coupling_size_MHz": 230, "highest_NQR_line_MHz": 128}, "Te1": {"Vzz_1e21_V_per_m2": 16.0, "asymmetry": 0.32}, "Te2": {"Vzz_1e21_V_per_m2": 18.1, "asymmetry": 0.14}, "Te3": {"Vzz_1e21_V_per_m2": 42.6, "asymmetry": 0.83}}}, "ground_state": {"method": "r²SCAN+rVV10", "program": "dft", "energy_above_hull_meV_per_atom": 106, "magnetic_order": "none"}, "notes_on_the_results": {"notes": ["By Löwdin's projections in the DFT code, Ir's d orbitals hold 8.13 electrons, and dxy + dx²−y² − (dxz + dyz)/2 − dz² is +0.03, with z along the axis of Vzz. These counts move charge from anions to cations, so they compare only between sites with like neighbours, and to about 0.03 electron. A positive imbalance makes Vzz more positive, but uneven p orbitals, which aren't counted, often outweigh it.", "The gradient at Ir is less sure than the known error says.", "At Sn, Te1, Te2 and Te3, a coarser mesh of k-points may change the gradient by up to a quarter, or by 0.04 × 10²¹ V/m² where it is small.", "Where the asymmetry is near 1, Vzz's sign and axis say little."]}, "run_times": {"this_property": ["r²SCAN+rVV10 single point with electric field gradients (9 atoms, 1,600 k-points): 3.2 min on 16 vCPUs (Intel Xeon).", "r²SCAN+rVV10 single point with electric field gradients on a coarser k-mesh as a check (9 atoms, 972 k-points): 34 s on 16 vCPUs (Intel Xeon).", "r²SCAN+rVV10 single point (9 atoms, 400 k-points): 24 s on 16 vCPUs (AMD EPYC).", "Together these used 67 vCPU-minutes."]}}